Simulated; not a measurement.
{"formula": "C13H13N3O2", "space_group": "P2_1", "property": "band gap under pressure", "method": {"name": "r²SCAN+rVV10, from cells of slightly less and more volume with the shape and atoms relaxed, at 0 K", "program": "dft", "known_error": "In our tests of r²SCAN on nine mostly stiff crystals without moments, the gap's dE/d ln V was on average 1.0 eV from the measured one and its dE/dP 7 meV per GPa, though a soft crystal's error per GPa can be many times that."}, "notes": ["Its molecules, chains or layers are only weakly bound to one another, so the modulus, and any slope per GPa, is rough.", "The remaining notes are on the crystal's structure and ground state.", "In a crystal of molecules, the gap in r²SCAN+rVV10 was typically 35 to 45% narrower than by G₀W₀ in our tests."], "structure": {"cell": {"a": 5.179, "b": 6.253, "c": 17.541, "beta": 92.66}, "sites": [["C", "2a", 0.0182, 0, 0.1666], ["C", "2a", 0.1163, 0.393, 0.8925], ["C", "2a", 0.1209, 0.8954, 0.6011], ["C", "2a", 0.1524, 0.7742, 0.5358], ["C", "2a", 0.2698, 0.0329, 0.7301], ["C", "2a", 0.2873, 0.7639, 0.833], ["C", "2a", 0.3027, 0.8877, 0.662], ["C", "2a", 0.3453, 0.4813, 0.9246], ["C", "2a", 0.3687, 0.6439, 0.5306], ["C", "2a", 0.4022, 0.2458, 0.7159], ["C", "2a", 0.4302, 0.6694, 0.8952], ["C", "2a", 0.4485, 0.1366, 0.4088], ["C", "2a", 0.4803, 0.2579, 0.3434], ["H", "2a", 0.0059, 0.7805, 0.4896], ["H", "2a", 0.0495, 0.4949, 0.3945], ["H", "2a", 0.0623, 0.0588, 0.7362], ["H", "2a", 0.1975, 0.9339, 0.1906], ["H", "2a", 0.2794, 0.0359, 0.4126], ["H", "2a", 0.3124, 0.3239, 0.6659], ["H", "2a", 0.3349, 0.2508, 0.2967], ["H", "2a", 0.3896, 0.3533, 0.7646], ["H", "2a", 0.393, 0.2442, 0.0828], ["H", "2a", 0.3964, 0.5483, 0.4801], ["H", "2a", 0.394, 0.7197, 0.2952], ["H", "2a", 0.4519, 0.4016, 0.9708], ["H", "2a", 0.4544, 0.5026, 0.1769], ["O", "2a", 0.1482, 0.0991, 0.9702], ["O", "2a", 0.1872, 0.6254, 0.1079], ["N", "2a", 0.0213, 0.1951, 0.9199], ["N", "2a", 0.0636, 0.6806, 0.8034], ["N", "2a", 0.3767, 0.9428, 0.8009]], "relaxed_in": "r²SCAN+rVV10", "starting_structure": "a measured one from the Crystallography Open Database"}, "values": {"gap_slope_with_pressure_meV_per_GPa": -183, "gap_slope_with_log_volume_eV": 2.18, "least_direct_gap_slope_with_log_volume_eV": 2.19, "hydrostatic_bulk_modulus_GPa": 11.9}, "ground_state": {"method": "r²SCAN+rVV10", "program": "dft", "energy_above_hull_meV_per_atom": 284, "band_gap_eV": 2.11, "magnetic_order": "none"}, "notes_on_the_results": {"notes": ["With 2% less and more volume (steps of 0.02 in ln V), and the shape and atoms relaxed, the pressure changes by +0.26 and −0.22 GPa, which is a bulk modulus of 11.9 GPa. Each 1% of volume changes a by 0.64%, b by 0.14% and c by 0.24%, and the angles too.", "The r²SCAN+rVV10 gap changes by −44 meV when squeezed and by +43 meV when stretched, so dE/d ln V is 2.18 eV and dE/dP is −183.4 meV per GPa.", "The gap stays direct, so the least direct gap has nearly the same slope."]}, "run_times": {"this_property": ["r²SCAN+rVV10 relaxation in a fixed cell, 9 runs (62 atoms, 70 k-points): from 37 s (1 step) to 2.5 min (9 steps) on 16 vCPUs (Intel Xeon), summing to 15 min.", "r²SCAN+rVV10 single point with band energies, 3 runs (62 atoms, 18 k-points, bands at 40 k-points): 21 to 49 s each on 16 vCPUs (Intel Xeon), summing to 1.7 min.", "Together these used 4.5 vCPU-hours."]}}